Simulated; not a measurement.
{"formula": "CaPb2SnBr8", "space_group": "P2/m", "property": "refractive index and optical absorption", "method": {"name": "r²SCAN+rVV10 by independent particles, moved to HSE06's gap, without excitons, local fields, phonons or spin–orbit coupling", "program": "dft", "known_error": "In our tests on 54 crystals with direct gaps over 1.2 eV, it missed the refractive index measured below the gap by 3% on average, while Abbe numbers were about a quarter too high, and absorption near the edge was often only half the measured."}, "notes": ["If p, d or f levels of Pb form a band edge, spin–orbit coupling mixes them, which can brighten a weak or forbidden transition, though not one that parity forbids.", "The onsets share the error of HSE06's gap. In our tests on ten halides of Tl or Pb, HSE06 without spin–orbit coupling missed the measured gap by 0.3 eV on average, either way.", "In our tests on five halides of Tl or Pb, HSE06's gap with the coupling was 0.4 to 1.0 eV narrower than the measured one.", "Coordinates of k are in the reciprocal axes of the conventional cell.", "The remaining notes are on the crystal's structure and ground state.", "Without spin–orbit coupling, the gap in r²SCAN+rVV10 of a halide of Tl or Pb is typically about 10% too narrow.", "With spin–orbit coupling a gap in r²SCAN+rVV10 is usually too narrow, so it needn't be nearer the real one than the gap without."], "caution": "Some of these results are doubtful; see the notes after them.", "structure": {"cell": {"a": 6.703, "b": 8.82, "c": 7.046, "beta": 90.16}, "sites": [["Ca", "1a", 0, 0, 0], ["Pb", "2l", 0.5, 0.2475, 0.5], ["Sn", "1b", 0, 0.5, 0], ["Br", "2m", 0.2377, 0, 0.6574], ["Br", "2n", 0.2431, 0.5, 0.6508], ["Br", "4o", 0.246, 0.2442, 0.144]], "relaxed_in": "r²SCAN+rVV10", "starting_structure": "a calculated one from the Alexandria database"}, "values": {"refractive_index_at_long_wavelengths": 2.14, "electronic_permittivity": 4.56, "refractive_index_at_589_nm": 2.25, "refractive_index_at_589_nm_by_polarisation": {"at 39° from c": 2.23, "along b": 2.26, "at 38° from a": 2.27}, "birefringence_at_long_wavelengths": 0.034, "birefringence_at_589_nm": 0.036, "abbe_number": 12, "onset_of_direct_absorption_at_1_per_μm_eV": 3.47, "onset_above_band_gap_eV": 0.36, "onset_of_direct_absorption_at_10_per_μm_eV": 3.55, "direct_absorption_at_589_nm_per_μm": 0, "efficiency_of_an_ideal_solar_cell_0.5_μm_thick_by_direct_absorption_percent": 1.2}, "ground_state": {"method": "r²SCAN+rVV10", "program": "dft", "energy_above_hull_meV_per_atom": 41, "magnetic_order": "none"}, "notes_on_the_results": {"notes": ["Every transition is moved up by 0.43 eV, which makes the least direct gap 3.47 eV, as in HSE06. The band gap in HSE06 is 3.11 eV, and without phonons nothing is absorbed between the two.", "The transition across r²SCAN+rVV10's least direct gap, at the zone-boundary point k = (0, 0.5, 0), is weak: its Kane energy 2|p|²/m is 0.11 eV, as a mean over polarisations. The first transition at that point whose mean Kane energy is 1 eV or more lies 0.20 eV higher. But absorption is strong just above that gap, so the transition across the least direct gap doesn't describe the edge.", "The polarisations' onsets lie close together: their spread, from where one reaches 1 per μm to where all do, is 0.05 eV.", "Up to 10 eV, the mean ε₂, smoothed by 0.1 eV, has a peak of 9.6 at 5.5 eV.", "Sunlight (AM1.5G) offers 1.3 mA/cm² above the band gap of 3.11 eV, of which a film 500 nm thick on a mirror, with no reflection at its front, absorbs 0.5 by direct transitions. With only the radiative loss of a perfect absorber with that gap, a film's efficiency would be 1.2%. With so indirect a gap a real film also absorbs with a phonon's help, as silicon does, and could be far more efficient.", "Spin–orbit coupling, which is left out, narrows the least direct gap by 0.54 eV, and may move the onsets by as much. A solar cell's efficiency could be far from this one."]}, "run_times": {"this_property": ["HSE06 single point with band energies (12 atoms, 24 k-points, bands at 6 k-points): 20 s on 16 vCPUs (Intel Xeon).", "r²SCAN+rVV10 single point with independent-particle optics (12 atoms, 48 k-points, 24-point k-mesh for the optics, 131 bands, k·p interpolation between the k-points): 1.9 min on 4 vCPUs (Intel Xeon).", "r²SCAN+rVV10 single point with independent-particle optics (12 atoms, 48 k-points, 1 k-point for the optics, 34 empty bands): 44 s on 4 vCPUs (Intel Xeon).", "Together these used 16 vCPU-minutes."]}}